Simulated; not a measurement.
{"formula": "Sc3Rh4Ga", "space_group": "R-3m", "property": "plasma frequency and Fermi velocity", "method": {"name": "r²SCAN", "program": "The DFT code and BoltzTraP2 26.3.1", "known_error": "In our tests on 28 metals, its plasma frequencies missed the measured ones by 13% in the median and were mostly too high, most of all in the magnets Fe and FeSn, at 1.7 and 2.6 times the measured."}, "notes": ["BoltzTraP2 interpolated the bands from 11473 irreducible k-points. The sums over the Fermi surface are at 300 K, without spin–orbit coupling. The plasma frequency is Drude's, unscreened. All electrons are taken to have one mean free path λ, which isn't calculated. Correlations that make electrons heavier are left out."], "structure": {"cell": {"a": 4.458, "c": 21.832}, "sites": [["Sc", "3a", 0, 0, 0], ["Sc", "6c", 0, 0, 0.2456], ["Rh", "6c", 0, 0, 0.125], ["Rh", "6c", 0, 0, 0.3764], ["Ga", "3b", 0, 0, 0.5]], "relaxed_in": "r²SCAN", "starting_structure": "a calculated one from the Alexandria database"}, "values": {"plasma_frequency_eV": 2.09, "rms_fermi_velocity_1e5_m_per_s": 4.11, "resistivity_times_mean_free_path_1e-16_ohm_m2": 49.1, "lowest_plasma_frequency_eV": 2.01, "highest_plasma_frequency_eV": 2.24, "resistivity_times_mean_free_path_along_best_axis_1e-16_ohm_m2": 45.1, "resistivity_times_mean_free_path_along_worst_axis_1e-16_ohm_m2": 51.4}, "ground_state": {"method": "r²SCAN", "program": "dft", "energy_above_hull_meV_per_atom": 20, "magnetic_order": "none"}, "notes_on_the_results": {"notes": ["The plasma frequency is 2.01 eV in the ab plane and 2.24 along c, with a root mean square of 2.09. On their own k-mesh, these sums have 0.16 states per eV and atom at the Fermi level.", "The resistivity times λ is 51.4 × 10⁻¹⁶ Ω m² in the ab plane and 45.1 along c, with a harmonic mean of 49.1."]}, "run_times": {"this_property": ["r²SCAN single point with band energies, 2 runs (8 atoms, 392 k-points): 14 s (bands at 88 k-points) and 18 s (bands at 169 k-points) on 4 vCPUs (AMD EPYC).", "r²SCAN single point with band energies, 18 runs (8 atoms, 392 k-points): from 10 s (bands at 320 k-points) to 33 s (bands at 1,434 k-points) on 16 vCPUs (AMD EPYC), summing to 6.1 min.", "BoltzTraP2, band interpolation and Boltzmann transport, 4 runs (8 atoms): from 4 s (3 bands, 88 irreducible k-points) to 11 s (3 bands, 1,248 irreducible k-points) on 4 vCPUs (AMD EPYC), summing to 25 s.", "BoltzTraP2, band interpolation and Boltzmann transport, 2 runs (8 atoms, 4 bands): 46 s (3,818 irreducible k-points) and 9.0 min (11,473 irreducible k-points) on 32 vCPUs (Intel Xeon).", "Together these used 6.9 vCPU-hours."]}}